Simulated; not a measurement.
{"formula": "Ta5Mo", "space_group": "P2/m", "property": "orbital make-up of the electronic states", "method": {"name": "r²SCAN, with Löwdin's projections of the states", "program": "our DFT code", "known_error": "In our tests on 61 crystals, our DFT code and VASP agreed within 0.05 eV on a centre and 1 point on a share nine times in ten, but another choice of orbitals often changes a share by 10 to 60% of itself, and typically moves a centre by 0.1 eV, or by 0.3 for an early metal's d and 0.7 for a metal's p."}, "notes": ["Our DFT code projects the states on free atoms' orbitals, made orthogonal by Löwdin's method, and our own script averages over energy, so counts and shares are approximate.", "A shell's centre is the mean energy of the middle 80% of its filled states, over all its element's atoms, and its marks are the means around their 10% and 90% points. Its count includes its share of the bonds, so a formally empty shell has one too.", "Energies are from the Fermi level, and states are counted down to −17 eV. A shell may have gaps between its marks, so its centre is a mean and needn't be a level. Weight in a distant band can pull a mark far out, and the centre too.", "Densities of states are of both spins, and are converged to about 5%, except beside narrow peaks and in dips. Those at the Fermi level are averaged over about 0.1 eV, so beside a steep edge they take in its tail.", "The rest of the states lies in shells that aren't named, such as most elements' outer s, or in no orbital, as between the atoms. Most metals' empty p shells aren't projected on, so their neighbours' counts and shares take in part of that weight.", "These states are calculated without spin–orbit coupling, which would split Ta 5d."], "caution": "The crystal's structure or ground state is in some doubt; see the notes after the results.", "values": {"filled_shells": {"Ta 5d": {"electrons_per_atom": 4.0, "centre_eV": -1.84, "lower_mark_eV": -3.9, "upper_mark_eV": -0.4}, "Mo 4d": {"electrons_per_atom": 5.3, "centre_eV": -2.04, "lower_mark_eV": -3.9, "upper_mark_eV": -0.6}}, "states_at_the_fermi_level_per_eV_per_atom": 1.0, "mean_states_per_eV_per_atom_in_ranges_from_the_fermi_level": {"−1.5 to 0 eV": 1.32, "−0.3 to 0 eV": 1.18, "0 to 0.3 eV": 0.94, "0 to 1.5 eV": 0.54}, "shares_at_the_fermi_level_percent": {"Ta 5d": 76, "Mo 4d": 9, "the rest": 16}, "states_at_the_fermi_level_per_eV_per_atom_of_its_element": {"Ta 5d": 0.91, "Mo 4d": 0.53}}, "structure": {"cell": {"a": 2.868, "b": 4.604, "c": 7.996, "beta": 90.25}, "sites": [["Ta", "1a", 0, 0, 0], ["Ta", "2m", 0.3047, 0, 0.3375], ["Ta", "2n", 0.3222, 0.5, 0.8294], ["Mo", "1f", 0, 0.5, 0.5]], "relaxed_in": "r²SCAN", "starting_structure": "a calculated one from the Alexandria database"}, "ground_state": {"method": "r²SCAN", "program": "our DFT code", "energy_above_hull_meV_per_atom": 38, "magnetic_order": "none"}, "notes_on_the_results": {"notes": ["Within 1.5 eV of the Fermi level the density of states, per eV and atom and averaged over about 0.1 eV, is highest (1.54) at −0.55 eV. It stays above half of that from −2.08 to +0.42 eV, which reaches beyond those 1.5 eV. Within 1.5 eV of the Fermi level it is lowest (0.31) at +0.90 eV.", "The remaining notes are on the crystal's structure and ground state.", "Another structure of this formula, one from Alexandria in space group P4/mmm, lies 21 meV per atom below the crystal."]}, "run_times": {"this_property": ["Our DFT code, r²SCAN single point with density of states (6 atoms, 480 k-points, 2,898-point k-mesh for the density of states): 36 s on 16 vCPUs (Intel Xeon)."]}}